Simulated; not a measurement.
{"formula": "TiPd6Pt", "space_group": "P4/mmm", "property": "Bader charges", "method": {"name": "r²SCAN, with Bader's analysis of the density", "program": "our DFT code", "known_error": "In our tests on over 100 crystals, our DFT code's and VASP's mean charges of an element differed by 0.01 e in the median, and by about 0.3 e at most, in perchlorates, where our DFT code's match a calculation with all the electrons."}, "notes": ["A Bader charge is not an oxidation state: in a salt it's usually smaller, and in an alloy it also counts how the atoms share the space.", "Our own script averages the atoms' charges, and gives any maximum of the density on a bond between two like atoms of a non-metal or metalloid to those atoms.", "Electrons between the atoms, as in an electride, count as an atom's unless the density has a maximum there.", "The values leave out spin–orbit coupling."], "values": {"mean_charges_e": {"Ti": 1.6, "Pd": -0.22, "Pt": -0.3}, "mean_basin_volumes_Å3": {"Ti": 9.6, "Pd": 15.4, "Pt": 17.1}}, "structure": {"cell": {"a": 5.524, "c": 3.906}, "sites": [["Ti", "1a", 0, 0, 0], ["Pd", "2f", 0, 0.5, 0], ["Pd", "4k", 0.2456, 0.2456, 0.5], ["Pt", "1c", 0.5, 0.5, 0]], "relaxed_in": "r²SCAN", "starting_structure": "a calculated one from the Alexandria database"}, "ground_state": {"method": "r²SCAN", "program": "our DFT code", "energy_above_hull_meV_per_atom": 63, "magnetic_order": "none"}, "run_times": {"this_property": ["Our DFT code, r²SCAN single point with Bader charges (8 atoms, 784 k-points): 25 s on 4 vCPUs (AMD EPYC)."]}}